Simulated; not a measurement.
{"formula": "Cu3PSe4", "space_group": "I-42m", "property": "point defect", "of": {"defect": "Zn on Cu's site", "site": ["Cu", "4d", 0, 0.5, 0.25]}, "method": {"name": "DD-RSH-CAM supercell at one k-point, with the atoms held where r²SCAN left them after a search in PBEsol, and corrected for its size", "program": "VASP 6.6.1, with our DFT code for the band gap and the permittivities, and pydefect 0.10.1 for the correction", "known_error": "Seventeen donors' levels were 0.19 eV from measured ones on average, but the six deeper than 0.1 eV were 0.4 off and the worst 1.7."}, "notes": ["Only the nearest neighbours are listed, so longer bonds may be left out.", "A shallow level's depth isn't the hybrid's own, since the model takes its mass and permittivity from the study in r²SCAN.", "The remaining notes are on the crystal's structure and ground state.", "r²SCAN puts Cu's and Ag's filled d levels too high, so such a compound's gap is typically 0.6 to 1.1 eV too narrow, and can close."], "caution": "Some of these results are doubtful; see the notes after them.", "values": {"host_band_gap_eV": 1.05, "stable_charges": [1, 0], "further_charges_may_be_stable": true, "transition_levels": [{"charges": "+1/0", "above_valence_band_eV": 1.02, "below_conduction_band_eV": 0.03, "kind": "shallow donor"}]}, "structure": {"cell": {"a": 5.497, "c": 10.826}, "sites": [["Cu", "2a", 0, 0, 0], ["Cu", "4d", 0, 0.5, 0.25], ["P", "2b", 0, 0, 0.5], ["Se", "8i", 0.239, 0.239, 0.3767]], "relaxed_in": "r²SCAN", "starting_structure": "a calculated one from the Open Quantum Materials Database"}, "ground_state": {"method": "r²SCAN", "program": "our DFT code", "energy_above_hull_meV_per_atom": 0, "magnetic_order": "none"}, "notes_on_the_results": {"notes": ["Those differ slightly, which adds to the error of any difference between the runs, and can by itself fail a check.", "Charges from +1 to −1 were calculated, in a supercell of 48 atoms whose images lie 10.2 Å apart. There, at one mean-value k-point, away from Γ, VASP relaxed eleven defect structures with PBEsol, and then, with r²SCAN, the best at each charge that the defect held. A relaxation stops, often at its first step in the second functional, once it is predicted to gain under 4 meV more in the first or 8 meV in the second, and that gain is counted. One that runs out of steps may have up to 50 meV left. The size correction (after Kumagai and Oba) uses a static permittivity of 14.1 to 14.2 by axis, from our DFT code's perturbation theory with r²SCAN. That functional gives this crystal a direct gap of only 0.28 eV, so the permittivity is a rough one, from a coarse k-mesh that avoids the points of high symmetry. Of two sites it is on the one that is lowest at a charge of +1, by 0.02 eV in PBEsol. Its other charges were started only there, and on another site its levels may differ.", "VASP then ran DD-RSH-CAM on three of the defect's structures and on the perfect cell, with the atoms held. Those are the states that were stable in r²SCAN or might become so, and the hybrid hasn't tested any other charge. The valence-band top is the perfect cell's highest level, moved by r²SCAN's step from its k-point to the true top, and the gap of 1.0 eV is DD-RSH-CAM's by our DFT code. DD-RSH-CAM's share of exact exchange falls from 100% at short range to 6% at long range, which is the inverse of the crystal's electronic permittivity, and is half way between at 0.4 Å. In our tests DD-RSH-CAM gives Cu₂O its measured gap, but makes those of CuCl, CuBr and CuI 0.5 to 0.8 eV too wide.", "As the Fermi level rises through the gap, the defect's charge goes from +1 to 0. (+1/0) is shallow: no deeper state of its electron was found, and a hydrogen-like model with a calculated band mass of 0.38 free-electron masses binds it by roughly 0.025 eV. No negative state was found to be stable in the gap (though the crossing (+1/−1) lies only 0.41 eV inside the conduction band).", "Counting from the valence-band top, the study from r²SCAN's energies, in HSE06's gap of 1.0 eV, has (+1/0) shallow, about 0.025 eV from the conduction-band bottom by a hydrogen-like model.", "At a charge of +1, it has 4 Se at 2.45 Å, where Cu had 4 Se at 2.38 Å.", "At a charge of −1 the extra electrons spread widely from each of the search's usual starting structures that settled in PBEsol, whose conduction band lies too low. So four distorted starting structures were relaxed again at a k-point where that band lies 0.29 eV higher. None gave a settled structure with those electrons localised in the gap. A DX centre isn't ruled out.", "Another form of this crystal is 4 meV per atom lower, so this one may be unstable to a distortion that this supercell can't hold."]}, "run_times": {"this_property": ["Our DFT code, r²SCAN DFPT permittivity and Born charges with their ground state (8 atoms, 245 k-points, further k-points of its own for the field's response): 52 s on 16 vCPUs (AMD EPYC).", "Our DFT code, RPA@r²SCAN dielectric matrix at one q-point with its ground state (8 atoms, 4 k-points, 682 empty bands, 150 eV screening cutoff): 12 s on 16 vCPUs (AMD EPYC).", "Our DFT code, DD-RSH-CAM single point (8 atoms, 5×5×5 k-mesh): 72 s on 16 vCPUs (AMD EPYC).", "Our DFT code, DD-RSH-CAM's screened stand-in single point with band energies (8 atoms, 5×5×5 k-mesh, bands at 3 k-points): 1.7 min on 16 vCPUs (AMD EPYC).", "Our DFT code, r²SCAN single point (8 atoms, 75 k-points): 7 s on 4 vCPUs (AMD EPYC).", "Our DFT code, HSE06 single point with band energies (8 atoms, 5×5×5 k-mesh, bands at 3 k-points): 78 s on 16 vCPUs (AMD EPYC).", "Our DFT code, HSE06 single point (8 atoms, 5×5×5 k-mesh): 36 s on 16 vCPUs (AMD EPYC).", "Our DFT code, r²SCAN single point with band energies (8 atoms, 147 k-points, bands at 4 k-points): 11 s on 4 vCPUs (AMD EPYC).", "Our DFT code, r²SCAN DFPT permittivity and Born charges with their ground state (8 atoms, 75 k-points): 13 min on 4 vCPUs (AMD EPYC).", "Our DFT code, r²SCAN DFPT Γ-point phonons with their ground state (8 atoms, 75 k-points): 15 min on 16 vCPUs (AMD EPYC).", "pydefect, finite-size charge corrections, 13 runs: 2 s each on 4 vCPUs, summing to 26 s.", "Its runs, timed or not, include those on the perfect crystal, and the semilocal search for the defect's structures."]}}